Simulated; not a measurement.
{"material": "amorphous Tm₀.₉Mg₀.₁O₁.₄₅ on 4H-SiC", "family": "amorphous insulators on GaN and silicon carbide", "design": {"channel": "4H-SiC", "host": "Tm", "guest": "Mg", "share": 0.1, "nitrogen": 0}, "what": "one periodic stack of amorphous Tm₀.₉Mg₀.₁O₁.₄₅ and 4H-SiC(0001), with two interfaces", "formula": "Mg4Tm34C120H24O67Si120", "method": "Quenched from the melt with the learned potential PET-MAD, and partly relaxed in r²SCAN (our DFT code) with the channel's inner planes held. The barriers use this stack's line-up, HSE06 edges for the channel, and dielectric-dependent PBE0 edges for the vibrating glass. The channel is two mirrored halves, whose backs are capped with hydrogen and face each other across a gap.", "check_against_measurements": {"summary": "Barriers for holes were compared with 18 photoemission values from three groups, mostly of simple oxides on GaN. A change of insulator within one group's values was 0.63 eV off, against 1.03 eV for predicting no change, but among the metal oxides alone it was hardly better than predicting no change. Barriers for electrons failed the same check (1.6 eV off, no better than no change), and oxynitrides, the interface's own dipole and the other properties are unchecked.", "properties": {"barrier for holes": {"bar": "missed, with an error in a change of 0.63 eV, where 0.5 was allowed and predicting no change gives 1.03", "least_change_taken_as_resolved": "0.65 eV"}}, "failed": {"barrier for electrons": "an error in a change of 1.63 eV, against a bar of 0.50 and 1.60 for predicting no change"}}, "known_limit": "Against 12 measured cases on GaN and SiC, ten of this method's conduction edges were within about 0.8 eV, as often high as low. MgO's was about 3 eV too low, and that of an oxide of Al and Ti 1.5 eV too high. So a change in the barrier for electrons between insulators was no better than predicting none. Where our DFT code holds a lanthanide's 4f shell in the core, it uses pslibrary's PAW files with an added f projector. That projector was set by agreement with VASP, so a repeat in VASP isn't wholly independent.", "caveats": ["The learned potential treated Tm as Lu. DFT has Tm with its 4f shell in the core, so the edges leave out any 4f levels.", "By our own rule, a cell is partly crystallised if its cations' strongest Bragg peak is over half a perfect crystal's. Glassy ones have 0.15 to 0.4 of it, and some lie between.", "The hybrid's gaps of these glasses can miss those of real films by about 2 eV either way. Silica's is 9.9 eV against a measured 8.9 (Afanas'ev and Stesmans, 2000), and MgO's barriers on GaN are 2.3 eV for holes and 0.1 for electrons, against a measured 1.2 and 2.8 (Supardan and colleagues, 2019)."], "quench_ps": 13.8, "partly_crystallised": false, "strongest_bragg_peak_of_the_cations": 0.268, "barriers_ev": {"electrons": 0.041, "holes": 2.576}, "r2scan_gap_at_one_k_point_ev": 2.306, "largest_force_left_ev_angstrom": 0.066, "structure_from_learned_potential": {"lattice_angstrom": [[9.228, 5.328, 0.0], [-9.228, 5.328, 0.0], [0.0, 0.0, 44.486]], "sites_fractional": [["Si", 0.0007, 0.5023, 0.6168], ["Si", 0.1684, 0.8344, 0.6137], ["Si", 0.9995, 0.9998, 0.6172], ["Si", 0.1644, 0.3363, 0.6159], ["Si", 0.3326, 0.6657, 0.6165], ["Si", 0.3331, 0.1666, 0.617], ["Si", 0.5007, 0.4975, 0.6163], ["Si", 0.6638, 0.8312, 0.6168], ["Si", 0.4959, 0.9952, 0.6166], ["Si", 0.6674, 0.3327, 0.6155], ["Si", 0.8335, 0.6669, 0.615], ["Si", 0.8327, 0.1681, 0.6161], ["C", 0.1674, 0.6662, 0.6016], ["C", 0.3346, 0.0023, 0.6015], ["C", 0.1658, 0.1667, 0.6031], ["C", 0.3346, 0.5002, 0.6023], ["C", 0.499, 0.8319, 0.6021], ["C", 0.4994, 0.3315, 0.602], ["C", 0.6657, 0.6662, 0.6021], ["C", 0.8326, 0.9992, 0.6031], ["C", 0.664, 0.1638, 0.6024], ["C", 0.8333, 0.5, 0.6017], ["C", 1.0, 0.835, 0.6017], ["C", 0.9979, 0.3344, 0.6017], ["Si", 0.1668, 0.6661, 0.5593], ["Si", 0.334, 0.001, 0.5593], ["Si", 0.1664, 0.1664, 0.56], ["Si", 0.3337, 0.5002, 0.5597], ["Si", 0.4998, 0.8331, 0.5596], ["Si", 0.4996, 0.3329, 0.5595], ["Si", 0.6661, 0.6666, 0.5595], ["Si", 0.8333, 0.9998, 0.5599], ["Si", 0.666, 0.1659, 0.5596], ["Si", 0.8334, 0.4998, 0.5594], ["Si", 0.9998, 0.8339, 0.5592], ["Si", 0.9995, 0.3336, 0.5595], ["C", 0.1667, 0.5, 0.5454], ["C", 0.3333, 0.8333, 0.5454], ["C", 0.1667, 1.0, 0.5454], ["C", 0.3333, 0.3333, 0.5454], ["C", 0.5, 0.6667, 0.5454], ["C", 0.5, 0.1667, 0.5454], ["C", 0.6667, 0.5, 0.5454], ["C", 0.8333, 0.8333, 0.5454], ["C", 0.6667, 1.0, 0.5454], ["C", 0.8333, 0.3333, 0.5454], ["C", 0.0, 0.6667, 0.5454], ["C", 0.0, 0.1667, 0.5454], ["Si", 0.1667, 0.5, 0.5028], ["Si", 0.3333, 0.8333, 0.5028], ["Si", 0.1667, 1.0, 0.5028], ["Si", 0.3333, 0.3333, 0.5028], ["Si", 0.5, 0.6667, 0.5028], ["Si", 0.5, 0.1667, 0.5028], ["Si", 0.6667, 0.5, 0.5028], ["Si", 0.8333, 0.8333, 0.5028], ["Si", 0.6667, 1.0, 0.5028], ["Si", 0.8333, 0.3333, 0.5028], ["Si", 0.0, 0.6667, 0.5028], ["Si", 0.0, 0.1667, 0.5028], ["C", 0.1667, 0.6667, 0.4886], ["C", 0.3333, 0.0, 0.4886], ["C", 0.1667, 0.1667, 0.4886], ["C", 0.3333, 0.5, 0.4886], ["C", 0.5, 0.8333, 0.4886], ["C", 0.5, 0.3333, 0.4886], ["C", 0.6667, 0.6667, 0.4886], ["C", 0.8333, 0.0, 0.4886], ["C", 0.6667, 0.1667, 0.4886], ["C", 0.8333, 0.5, 0.4886], ["C", 0.0, 0.8333, 0.4886], ["C", 0.0, 0.3333, 0.4886], ["Si", 0.1667, 0.6667, 0.4462], ["Si", 0.3333, 0.0, 0.4462], ["Si", 0.1667, 0.1667, 0.4462], ["Si", 0.3333, 0.5, 0.4462], ["Si", 0.5, 0.8333, 0.4462], ["Si", 0.5, 0.3333, 0.4462], ["Si", 0.6667, 0.6667, 0.4462], ["Si", 0.8333, 0.0, 0.4462], ["Si", 0.6667, 0.1667, 0.4462], ["Si", 0.8333, 0.5, 0.4462], ["Si", 0.0, 0.8333, 0.4462], ["Si", 0.0, 0.3333, 0.4462], ["C", 1.0, 0.5, 0.4322], ["C", 0.1667, 0.8333, 0.4322], ["C", 0.0, 0.0, 0.4322], ["C", 0.1667, 0.3333, 0.4322], ["C", 0.3333, 0.6667, 0.4322], ["C", 0.3333, 0.1667, 0.4322], ["C", 0.5, 0.5, 0.4322], ["C", 0.6667, 0.8333, 0.4322], ["C", 0.5, 1.0, 0.4322], ["C", 0.6667, 0.3333, 0.4322], ["C", 0.8333, 0.6667, 0.4322], ["C", 0.8333, 0.1667, 0.4322], ["Si", 1.0, 0.5, 0.3896], ["Si", 0.1667, 0.8333, 0.3896], ["Si", 0.0, 0.0, 0.3896], ["Si", 0.1667, 0.3333, 0.3896], ["Si", 0.3333, 0.6667, 0.3896], ["Si", 0.3333, 0.1667, 0.3896], ["Si", 0.5, 0.5, 0.3896], ["Si", 0.6667, 0.8333, 0.3896], ["Si", 0.5, 1.0, 0.3896], ["Si", 0.6667, 0.3333, 0.3896], ["Si", 0.8333, 0.6667, 0.3896], ["Si", 0.8333, 0.1667, 0.3896], ["C", 0.1667, 0.6667, 0.3754], ["C", 0.3333, 0.0, 0.3754], ["C", 0.1667, 0.1667, 0.3754], ["C", 0.3333, 0.5, 0.3754], ["C", 0.5, 0.8333, 0.3754], ["C", 0.5, 0.3333, 0.3754], ["C", 0.6667, 0.6667, 0.3754], ["C", 0.8333, 0.0, 0.3754], ["C", 0.6667, 0.1667, 0.3754], ["C", 0.8333, 0.5, 0.3754], ["C", 0.0, 0.8333, 0.3754], ["C", 0.0, 0.3333, 0.3754], ["H", 0.1667, 0.6667, 0.3514], ["H", 0.3333, 0.0, 0.3514], ["H", 0.1667, 0.1667, 0.3514], ["H", 0.3333, 0.5, 0.3514], ["H", 0.5, 0.8333, 0.3514], ["H", 0.5, 0.3333, 0.3514], ["H", 0.6667, 0.6667, 0.3514], ["H", 0.8333, 0.0, 0.3514], ["H", 0.6667, 0.1667, 0.3514], ["H", 0.8333, 0.5, 0.3514], ["H", 0.0, 0.8333, 0.3514], ["H", 0.0, 0.3333, 0.3514], ["Si", 1.0, 0.5041, 0.9989], ["Si", 0.1709, 0.8391, 0.998], ["Si", 0.9967, 0.0058, 0.9996], ["Si", 0.1618, 0.334, 0.0014], ["Si", 0.3315, 0.6705, 0.9991], ["Si", 0.3284, 0.1708, 0.9993], ["Si", 0.4972, 0.5053, 0.0007], ["Si", 0.6645, 0.8419, 0.0012], ["Si", 0.4997, 0.007, 0.9997], ["Si", 0.6612, 0.3374, 0.0002], ["Si", 0.8294, 0.6711, 0.9986], ["Si", 0.8318, 0.1767, 0.0008], ["C", 0.1656, 0.6706, 0.0131], ["C", 0.3321, 0.0054, 0.0135], ["C", 0.1631, 0.1682, 0.0147], ["C", 0.3302, 0.5036, 0.0139], ["C", 0.496, 0.8368, 0.0141], ["C", 0.4958, 0.337, 0.0142], ["C", 0.6653, 0.6724, 0.0141], ["C", 0.8323, 0.0074, 0.0142], ["C", 0.6644, 0.1725, 0.0146], ["C", 0.8322, 0.5045, 0.0128], ["C", 0.9998, 0.8373, 0.0121], ["C", 0.9987, 0.3394, 0.015], ["Si", 0.1665, 0.6674, 0.0561], ["Si", 0.3329, 0.0008, 0.0562], ["Si", 0.166, 0.1664, 0.0568], ["Si", 0.3329, 0.5009, 0.0566], ["Si", 0.4988, 0.8336, 0.0566], ["Si", 0.4991, 0.3336, 0.0566], ["Si", 0.6667, 0.6676, 0.0566], ["Si", 0.8335, 0.0014, 0.0567], ["Si", 0.6662, 0.1676, 0.0568], ["Si", 0.8335, 0.5009, 0.056], ["Si", 0.0003, 0.8339, 0.0557], ["Si", 0.9997, 0.3346, 0.057], ["C", 0.1667, 0.5, 0.0706], ["C", 0.3333, 0.8333, 0.0706], ["C", 0.1667, 1.0, 0.0706], ["C", 0.3333, 0.3333, 0.0706], ["C", 0.5, 0.6667, 0.0706], ["C", 0.5, 0.1667, 0.0706], ["C", 0.6667, 0.5, 0.0706], ["C", 0.8333, 0.8333, 0.0706], ["C", 0.6667, 1.0, 0.0706], ["C", 0.8333, 0.3333, 0.0706], ["C", 0.0, 0.6667, 0.0706], ["C", 0.0, 0.1667, 0.0706], ["Si", 0.1667, 0.5, 0.1132], ["Si", 0.3333, 0.8333, 0.1132], ["Si", 0.1667, 1.0, 0.1132], ["Si", 0.3333, 0.3333, 0.1132], ["Si", 0.5, 0.6667, 0.1132], ["Si", 0.5, 0.1667, 0.1132], ["Si", 0.6667, 0.5, 0.1132], ["Si", 0.8333, 0.8333, 0.1132], ["Si", 0.6667, 1.0, 0.1132], ["Si", 0.8333, 0.3333, 0.1132], ["Si", 0.0, 0.6667, 0.1132], ["Si", 0.0, 0.1667, 0.1132], ["C", 0.1667, 0.6667, 0.1274], ["C", 0.3333, 0.0, 0.1274], ["C", 0.1667, 0.1667, 0.1274], ["C", 0.3333, 0.5, 0.1274], ["C", 0.5, 0.8333, 0.1274], ["C", 0.5, 0.3333, 0.1274], ["C", 0.6667, 0.6667, 0.1274], ["C", 0.8333, 0.0, 0.1274], ["C", 0.6667, 0.1667, 0.1274], ["C", 0.8333, 0.5, 0.1274], ["C", 0.0, 0.8333, 0.1274], ["C", 0.0, 0.3333, 0.1274], ["Si", 0.1667, 0.6667, 0.1698], ["Si", 0.3333, 0.0, 0.1698], ["Si", 0.1667, 0.1667, 0.1698], ["Si", 0.3333, 0.5, 0.1698], ["Si", 0.5, 0.8333, 0.1698], ["Si", 0.5, 0.3333, 0.1698], ["Si", 0.6667, 0.6667, 0.1698], ["Si", 0.8333, 0.0, 0.1698], ["Si", 0.6667, 0.1667, 0.1698], ["Si", 0.8333, 0.5, 0.1698], ["Si", 0.0, 0.8333, 0.1698], ["Si", 0.0, 0.3333, 0.1698], ["C", 1.0, 0.5, 0.1838], ["C", 0.1667, 0.8333, 0.1838], ["C", 0.0, 0.0, 0.1838], ["C", 0.1667, 0.3333, 0.1838], ["C", 0.3333, 0.6667, 0.1838], ["C", 0.3333, 0.1667, 0.1838], ["C", 0.5, 0.5, 0.1838], ["C", 0.6667, 0.8333, 0.1838], ["C", 0.5, 1.0, 0.1838], ["C", 0.6667, 0.3333, 0.1838], ["C", 0.8333, 0.6667, 0.1838], ["C", 0.8333, 0.1667, 0.1838], ["Si", 1.0, 0.5, 0.2264], ["Si", 0.1667, 0.8333, 0.2264], ["Si", 0.0, 0.0, 0.2264], ["Si", 0.1667, 0.3333, 0.2264], ["Si", 0.3333, 0.6667, 0.2264], ["Si", 0.3333, 0.1667, 0.2264], ["Si", 0.5, 0.5, 0.2264], ["Si", 0.6667, 0.8333, 0.2264], ["Si", 0.5, 1.0, 0.2264], ["Si", 0.6667, 0.3333, 0.2264], ["Si", 0.8333, 0.6667, 0.2264], ["Si", 0.8333, 0.1667, 0.2264], ["C", 0.1667, 0.6667, 0.2406], ["C", 0.3333, 0.0, 0.2406], ["C", 0.1667, 0.1667, 0.2406], ["C", 0.3333, 0.5, 0.2406], ["C", 0.5, 0.8333, 0.2406], ["C", 0.5, 0.3333, 0.2406], ["C", 0.6667, 0.6667, 0.2406], ["C", 0.8333, 0.0, 0.2406], ["C", 0.6667, 0.1667, 0.2406], ["C", 0.8333, 0.5, 0.2406], ["C", 0.0, 0.8333, 0.2406], ["C", 0.0, 0.3333, 0.2406], ["H", 0.1667, 0.6667, 0.2646], ["H", 0.3333, 0.0, 0.2646], ["H", 0.1667, 0.1667, 0.2646], ["H", 0.3333, 0.5, 0.2646], ["H", 0.5, 0.8333, 0.2646], ["H", 0.5, 0.3333, 0.2646], ["H", 0.6667, 0.6667, 0.2646], ["H", 0.8333, 0.0, 0.2646], ["H", 0.6667, 0.1667, 0.2646], ["H", 0.8333, 0.5, 0.2646], ["H", 0.0, 0.8333, 0.2646], ["H", 0.0, 0.3333, 0.2646], ["O", 0.2908, 0.36, 0.9131], ["O", 0.3572, 0.9036, 0.8834], ["O", 0.9001, 0.4835, 0.8437], ["Tm", 0.9351, 0.35, 0.6869], ["O", 0.6931, 0.1623, 0.7083], ["O", 0.6587, 0.8285, 0.654], ["O", 0.534, 0.3068, 0.7778], ["O", 0.3197, 0.181, 0.9626], ["O", 0.005, 0.1911, 0.7003], ["O", 0.9621, 0.1729, 0.9012], ["Tm", 0.8084, 0.5682, 0.8777], ["Tm", 0.7009, 0.5088, 0.683], ["O", 0.1964, 0.5432, 0.8886], ["O", 0.4281, 0.7559, 0.7148], ["Tm", 0.9311, 0.9739, 0.8722], ["O", 0.5024, 0.7481, 0.9061], ["Mg", 0.0092, 0.8218, 0.671], ["Tm", 0.4144, 0.3624, 0.7478], ["O", 0.3357, 0.1699, 0.6546], ["O", 0.9701, 0.1219, 0.7861], ["O", 0.9129, 0.7831, 0.8515], ["O", 0.6609, 0.1181, 0.7729], ["Tm", 0.1721, 0.4849, 0.9351], ["O", 0.6352, 0.0408, 0.9056], ["Tm", 0.8216, 0.003, 0.6819], ["Tm", 0.9973, 0.6035, 0.7434], ["O", 0.8385, 0.4662, 0.7113], ["O", 0.4455, 0.2163, 0.896], ["O", 0.7776, 0.0155, 0.8504], ["Tm", 0.0098, 0.8367, 0.9352], ["O", 0.0024, 0.4952, 0.9613], ["O", 0.1361, 0.0732, 0.8436], ["Tm", 0.683, 0.3447, 0.8141], ["O", 0.8319, 0.1952, 0.9642], ["O", 0.9553, 0.778, 0.7649], ["Tm", 0.296, 0.5844, 0.747], ["O", 0.1377, 0.7485, 0.828], ["O", 0.4289, 0.6859, 0.8421], ["Tm", 0.1935, 0.9323, 0.7434], ["O", 0.7529, 0.9412, 0.7286], ["Mg", 0.5913, 0.1799, 0.8875], ["O", 0.3875, 0.9954, 0.7159], ["Tm", 0.5129, 0.1604, 0.6816], ["O", 0.6643, 0.8559, 0.9646], ["Tm", 0.4906, 0.3438, 0.9347], ["Tm", 0.6423, 0.6904, 0.9347], ["Tm", 0.8682, 0.2552, 0.868], ["O", 0.5393, 0.3286, 0.7131], ["O", 0.8399, 0.6721, 0.6518], ["Tm", 0.4889, 0.6407, 0.6835], ["O", 0.6859, 0.5382, 0.8277], ["O", 0.8248, 0.8575, 0.9118], ["Mg", 0.1518, 0.1751, 0.9388], ["O", 0.6545, 0.341, 0.9633], ["O", 0.8299, 0.1688, 0.6531], ["Tm", 0.2766, 0.2187, 0.877], ["O", 0.2205, 0.7391, 0.7571], ["O", 0.1717, 0.8394, 0.6501], ["O", 0.4769, 0.9812, 0.6536], ["O", 0.668, 0.3312, 0.6525], ["Tm", 0.1561, 0.2498, 0.815], ["Tm", 0.1536, 0.8726, 0.8668], ["Tm", 0.0595, 0.2331, 0.7462], ["O", 0.7808, 0.3588, 0.8998], ["Tm", 0.3966, 0.8632, 0.9305], ["O", 0.0134, 0.7093, 0.8989], ["O", 0.002, 0.5058, 0.6532], ["O", 0.6504, 0.1736, 0.8455], ["O", 0.1509, 0.3244, 0.965], ["Tm", 0.7634, 0.0349, 0.8027], ["O", 0.5093, 0.5888, 0.764], ["Mg", 0.817, 0.3514, 0.9425], ["Tm", 0.9242, 0.6797, 0.8112], ["O", 0.9957, 0.9915, 0.6554], ["O", 0.2404, 0.3784, 0.7746], ["Tm", 0.5718, 0.9728, 0.7351], ["O", 0.1276, 0.024, 0.9036], ["Tm", 0.7954, 0.033, 0.9328], ["O", 0.5102, 0.4941, 0.6532], ["O", 0.504, 0.0113, 0.9636], ["Tm", 0.404, 0.5477, 0.8812], ["Tm", 0.1405, 0.5636, 0.8444], ["O", 0.8428, 0.4712, 0.7786], ["O", 0.353, 0.3932, 0.8431], ["Tm", 0.7407, 0.7613, 0.7512], ["Tm", 0.5429, 0.8965, 0.8668], ["O", 0.9939, 0.0133, 0.9624], ["O", 0.6021, 0.5336, 0.9002], ["O", 0.1609, 0.3452, 0.652], ["O", 0.8217, 0.6781, 0.9615], ["O", 0.2095, 0.1488, 0.7339], ["O", 0.184, 0.841, 0.961], ["O", 0.0889, 0.7901, 0.7078], ["O", 0.3302, 0.4469, 0.7111], ["Tm", 0.2936, 0.8086, 0.6837], ["Tm", 0.5326, 0.5999, 0.8122], ["O", 0.6892, 0.8163, 0.7957], ["O", 0.0678, 0.4428, 0.7325], ["O", 0.3255, 0.6674, 0.9612], ["O", 0.6774, 0.662, 0.7081], ["Tm", 0.6891, 0.3079, 0.7452], ["Tm", 0.2227, 0.2495, 0.6842], ["O", 0.3376, 0.6716, 0.6536], ["O", 0.4995, 0.5124, 0.9639], ["O", 0.0441, 0.3338, 0.8367]]}, "structure_after_r2scan": {"lattice_angstrom": [[9.228, 5.328, 0.0], [-9.228, 5.328, 0.0], [0.0, 0.0, 44.486]], "sites_fractional": [["Si", 0.0013, 0.5018, 0.6163], ["Si", 0.1691, 0.8327, 0.6138], ["Si", 0.9997, 0.9979, 0.6179], ["Si", 0.1645, 0.3347, 0.6166], ["Si", 0.3341, 0.6625, 0.6161], ["Si", 0.3354, 0.1636, 0.6168], ["Si", 0.5034, 0.4935, 0.6158], ["Si", 0.6653, 0.8294, 0.6169], ["Si", 0.4958, 0.9909, 0.6159], ["Si", 0.6674, 0.3288, 0.6149], ["Si", 0.8348, 0.6653, 0.6149], ["Si", 0.8333, 0.1659, 0.6163], ["C", 0.1688, 0.6651, 0.6015], ["C", 0.335, 0.9995, 0.6012], ["C", 0.1669, 0.1657, 0.6039], ["C", 0.3351, 0.4966, 0.6026], ["C", 0.5002, 0.8289, 0.6018], ["C", 0.5003, 0.3282, 0.6015], ["C", 0.6669, 0.6646, 0.602], ["C", 0.8336, 0.9979, 0.6033], ["C", 0.6648, 0.1605, 0.6023], ["C", 0.8333, 0.4978, 0.6016], ["C", 0.0009, 0.8337, 0.6017], ["C", 0.9988, 0.3329, 0.602], ["Si", 0.1671, 0.666, 0.5593], ["Si", 0.3341, 0.0005, 0.5592], ["Si", 0.1665, 0.1663, 0.5602], ["Si", 0.3336, 0.4994, 0.5598], ["Si", 0.5, 0.8325, 0.5595], ["Si", 0.4997, 0.3322, 0.5593], ["Si", 0.6664, 0.6664, 0.5596], ["Si", 0.8335, 0.9995, 0.5601], ["Si", 0.6661, 0.1652, 0.5596], ["Si", 0.8333, 0.4995, 0.5593], ["Si", 0.9999, 0.8339, 0.5594], ["Si", 0.9996, 0.3333, 0.5596], ["C", 0.1667, 0.5, 0.5454], ["C", 0.3333, 0.8333, 0.5454], ["C", 0.1667, 1.0, 0.5454], ["C", 0.3333, 0.3333, 0.5454], ["C", 0.5, 0.6667, 0.5454], ["C", 0.5, 0.1667, 0.5454], ["C", 0.6667, 0.5, 0.5454], ["C", 0.8333, 0.8333, 0.5454], ["C", 0.6667, 1.0, 0.5454], ["C", 0.8333, 0.3333, 0.5454], ["C", 0.0, 0.6667, 0.5454], ["C", 0.0, 0.1667, 0.5454], ["Si", 0.1667, 0.5, 0.5028], ["Si", 0.3333, 0.8333, 0.5028], ["Si", 0.1667, 1.0, 0.5028], ["Si", 0.3333, 0.3333, 0.5028], ["Si", 0.5, 0.6667, 0.5028], ["Si", 0.5, 0.1667, 0.5028], ["Si", 0.6667, 0.5, 0.5028], ["Si", 0.8333, 0.8333, 0.5028], ["Si", 0.6667, 1.0, 0.5028], ["Si", 0.8333, 0.3333, 0.5028], ["Si", 0.0, 0.6667, 0.5028], ["Si", 0.0, 0.1667, 0.5028], ["C", 0.1667, 0.6667, 0.4886], ["C", 0.3333, 0.0, 0.4886], ["C", 0.1667, 0.1667, 0.4886], ["C", 0.3333, 0.5, 0.4886], ["C", 0.5, 0.8333, 0.4886], ["C", 0.5, 0.3333, 0.4886], ["C", 0.6667, 0.6667, 0.4886], ["C", 0.8333, 0.0, 0.4886], ["C", 0.6667, 0.1667, 0.4886], ["C", 0.8333, 0.5, 0.4886], ["C", 0.0, 0.8333, 0.4886], ["C", 0.0, 0.3333, 0.4886], ["Si", 0.1667, 0.6667, 0.4462], ["Si", 0.3333, 0.0, 0.4462], ["Si", 0.1667, 0.1667, 0.4462], ["Si", 0.3333, 0.5, 0.4462], ["Si", 0.5, 0.8333, 0.4462], ["Si", 0.5, 0.3333, 0.4462], ["Si", 0.6667, 0.6667, 0.4462], ["Si", 0.8333, 0.0, 0.4462], ["Si", 0.6667, 0.1667, 0.4462], ["Si", 0.8333, 0.5, 0.4462], ["Si", 0.0, 0.8333, 0.4462], ["Si", 0.0, 0.3333, 0.4462], ["C", 1.0, 0.5, 0.4322], ["C", 0.1667, 0.8333, 0.4322], ["C", 0.0, 0.0, 0.4322], ["C", 0.1667, 0.3333, 0.4322], ["C", 0.3333, 0.6667, 0.4322], ["C", 0.3333, 0.1667, 0.4322], ["C", 0.5, 0.5, 0.4322], ["C", 0.6667, 0.8333, 0.4322], ["C", 0.5, 1.0, 0.4322], ["C", 0.6667, 0.3333, 0.4322], ["C", 0.8333, 0.6667, 0.4322], ["C", 0.8333, 0.1667, 0.4322], ["Si", 1.0, 0.5, 0.3896], ["Si", 0.1667, 0.8333, 0.3896], ["Si", 0.0, 0.0, 0.3896], ["Si", 0.1667, 0.3333, 0.3896], ["Si", 0.3333, 0.6667, 0.3896], ["Si", 0.3333, 0.1667, 0.3896], ["Si", 0.5, 0.5, 0.3896], ["Si", 0.6667, 0.8333, 0.3896], ["Si", 0.5, 1.0, 0.3896], ["Si", 0.6667, 0.3333, 0.3896], ["Si", 0.8333, 0.6667, 0.3896], ["Si", 0.8333, 0.1667, 0.3896], ["C", 0.1667, 0.6667, 0.3754], ["C", 0.3333, 0.0, 0.3754], ["C", 0.1667, 0.1667, 0.3754], ["C", 0.3333, 0.5, 0.3754], ["C", 0.5, 0.8333, 0.3754], ["C", 0.5, 0.3333, 0.3754], ["C", 0.6667, 0.6667, 0.3754], ["C", 0.8333, 0.0, 0.3754], ["C", 0.6667, 0.1667, 0.3754], ["C", 0.8333, 0.5, 0.3754], ["C", 0.0, 0.8333, 0.3754], ["C", 0.0, 0.3333, 0.3754], ["H", 0.1667, 0.6667, 0.3514], ["H", 0.3333, 0.0, 0.3514], ["H", 0.1667, 0.1667, 0.3514], ["H", 0.3333, 0.5, 0.3514], ["H", 0.5, 0.8333, 0.3514], ["H", 0.5, 0.3333, 0.3514], ["H", 0.6667, 0.6667, 0.3514], ["H", 0.8333, 0.0, 0.3514], ["H", 0.6667, 0.1667, 0.3514], ["H", 0.8333, 0.5, 0.3514], ["H", 0.0, 0.8333, 0.3514], ["H", 0.0, 0.3333, 0.3514], ["Si", 0.0015, 0.5014, 0.999], ["Si", 0.1728, 0.8363, 0.9985], ["Si", 0.999, 0.0029, 0.9998], ["Si", 0.1627, 0.3311, 0.0015], ["Si", 0.3314, 0.6658, 0.9993], ["Si", 0.3306, 0.1689, 0.9997], ["Si", 0.4986, 0.5031, 0.0009], ["Si", 0.6659, 0.8396, 0.0012], ["Si", 0.5013, 0.0044, 0.9992], ["Si", 0.663, 0.335, 0.0008], ["Si", 0.8303, 0.6679, 0.9989], ["Si", 0.8333, 0.174, 0.0012], ["C", 0.1667, 0.668, 0.0133], ["C", 0.3342, 0.0035, 0.0134], ["C", 0.1647, 0.1661, 0.0147], ["C", 0.331, 0.5005, 0.014], ["C", 0.4967, 0.8342, 0.0138], ["C", 0.4975, 0.3354, 0.0144], ["C", 0.6665, 0.6707, 0.0141], ["C", 0.8341, 0.005, 0.0142], ["C", 0.6652, 0.1694, 0.0146], ["C", 0.8337, 0.5024, 0.013], ["C", 0.0014, 0.8346, 0.0122], ["C", 0.0002, 0.3371, 0.0151], ["Si", 0.1666, 0.6667, 0.0561], ["Si", 0.3334, 0.0005, 0.0561], ["Si", 0.1662, 0.1661, 0.0568], ["Si", 0.3329, 0.5003, 0.0566], ["Si", 0.4988, 0.8331, 0.0563], ["Si", 0.4993, 0.3333, 0.0566], ["Si", 0.6668, 0.6673, 0.0565], ["Si", 0.8338, 0.0011, 0.0566], ["Si", 0.666, 0.1668, 0.0567], ["Si", 0.8338, 0.5006, 0.0561], ["Si", 0.0005, 0.8334, 0.0558], ["Si", 0.9999, 0.3342, 0.0569], ["C", 0.1667, 0.5, 0.0706], ["C", 0.3333, 0.8333, 0.0706], ["C", 0.1667, 1.0, 0.0706], ["C", 0.3333, 0.3333, 0.0706], ["C", 0.5, 0.6667, 0.0706], ["C", 0.5, 0.1667, 0.0706], ["C", 0.6667, 0.5, 0.0706], ["C", 0.8333, 0.8333, 0.0706], ["C", 0.6667, 1.0, 0.0706], ["C", 0.8333, 0.3333, 0.0706], ["C", 0.0, 0.6667, 0.0706], ["C", 0.0, 0.1667, 0.0706], ["Si", 0.1667, 0.5, 0.1132], ["Si", 0.3333, 0.8333, 0.1132], ["Si", 0.1667, 1.0, 0.1132], ["Si", 0.3333, 0.3333, 0.1132], ["Si", 0.5, 0.6667, 0.1132], ["Si", 0.5, 0.1667, 0.1132], ["Si", 0.6667, 0.5, 0.1132], ["Si", 0.8333, 0.8333, 0.1132], ["Si", 0.6667, 1.0, 0.1132], ["Si", 0.8333, 0.3333, 0.1132], ["Si", 0.0, 0.6667, 0.1132], ["Si", 0.0, 0.1667, 0.1132], ["C", 0.1667, 0.6667, 0.1274], ["C", 0.3333, 0.0, 0.1274], ["C", 0.1667, 0.1667, 0.1274], ["C", 0.3333, 0.5, 0.1274], ["C", 0.5, 0.8333, 0.1274], ["C", 0.5, 0.3333, 0.1274], ["C", 0.6667, 0.6667, 0.1274], ["C", 0.8333, 0.0, 0.1274], ["C", 0.6667, 0.1667, 0.1274], ["C", 0.8333, 0.5, 0.1274], ["C", 0.0, 0.8333, 0.1274], ["C", 0.0, 0.3333, 0.1274], ["Si", 0.1667, 0.6667, 0.1698], ["Si", 0.3333, 0.0, 0.1698], ["Si", 0.1667, 0.1667, 0.1698], ["Si", 0.3333, 0.5, 0.1698], ["Si", 0.5, 0.8333, 0.1698], ["Si", 0.5, 0.3333, 0.1698], ["Si", 0.6667, 0.6667, 0.1698], ["Si", 0.8333, 0.0, 0.1698], ["Si", 0.6667, 0.1667, 0.1698], ["Si", 0.8333, 0.5, 0.1698], ["Si", 0.0, 0.8333, 0.1698], ["Si", 0.0, 0.3333, 0.1698], ["C", 1.0, 0.5, 0.1838], ["C", 0.1667, 0.8333, 0.1838], ["C", 0.0, 0.0, 0.1838], ["C", 0.1667, 0.3333, 0.1838], ["C", 0.3333, 0.6667, 0.1838], ["C", 0.3333, 0.1667, 0.1838], ["C", 0.5, 0.5, 0.1838], ["C", 0.6667, 0.8333, 0.1838], ["C", 0.5, 1.0, 0.1838], ["C", 0.6667, 0.3333, 0.1838], ["C", 0.8333, 0.6667, 0.1838], ["C", 0.8333, 0.1667, 0.1838], ["Si", 1.0, 0.5, 0.2264], ["Si", 0.1667, 0.8333, 0.2264], ["Si", 0.0, 0.0, 0.2264], ["Si", 0.1667, 0.3333, 0.2264], ["Si", 0.3333, 0.6667, 0.2264], ["Si", 0.3333, 0.1667, 0.2264], ["Si", 0.5, 0.5, 0.2264], ["Si", 0.6667, 0.8333, 0.2264], ["Si", 0.5, 1.0, 0.2264], ["Si", 0.6667, 0.3333, 0.2264], ["Si", 0.8333, 0.6667, 0.2264], ["Si", 0.8333, 0.1667, 0.2264], ["C", 0.1667, 0.6667, 0.2406], ["C", 0.3333, 0.0, 0.2406], ["C", 0.1667, 0.1667, 0.2406], ["C", 0.3333, 0.5, 0.2406], ["C", 0.5, 0.8333, 0.2406], ["C", 0.5, 0.3333, 0.2406], ["C", 0.6667, 0.6667, 0.2406], ["C", 0.8333, 0.0, 0.2406], ["C", 0.6667, 0.1667, 0.2406], ["C", 0.8333, 0.5, 0.2406], ["C", 0.0, 0.8333, 0.2406], ["C", 0.0, 0.3333, 0.2406], ["H", 0.1667, 0.6667, 0.2646], ["H", 0.3333, 0.0, 0.2646], ["H", 0.1667, 0.1667, 0.2646], ["H", 0.3333, 0.5, 0.2646], ["H", 0.5, 0.8333, 0.2646], ["H", 0.5, 0.3333, 0.2646], ["H", 0.6667, 0.6667, 0.2646], ["H", 0.8333, 0.0, 0.2646], ["H", 0.6667, 0.1667, 0.2646], ["H", 0.8333, 0.5, 0.2646], ["H", 0.0, 0.8333, 0.2646], ["H", 0.0, 0.3333, 0.2646], ["O", 0.2987, 0.359, 0.9135], ["O", 0.3736, 0.9107, 0.8848], ["O", 0.8915, 0.446, 0.8466], ["Tm", 0.9695, 0.3529, 0.6845], ["O", 0.6885, 0.1253, 0.7083], ["O", 0.661, 0.826, 0.6542], ["O", 0.5469, 0.2967, 0.7774], ["O", 0.3241, 0.1783, 0.9629], ["O", 0.0039, 0.173, 0.7012], ["O", 0.9834, 0.1685, 0.9014], ["Tm", 0.8088, 0.5502, 0.8787], ["Tm", 0.7204, 0.4988, 0.6823], ["O", 0.2056, 0.5407, 0.8867], ["O", 0.435, 0.7439, 0.713], ["Tm", 0.9369, 0.9639, 0.8722], ["O", 0.5035, 0.7458, 0.9068], ["Mg", 0.011, 0.8214, 0.6712], ["Tm", 0.425, 0.3478, 0.7465], ["O", 0.342, 0.1629, 0.6543], ["O", 0.9866, 0.1018, 0.7857], ["O", 0.9161, 0.7695, 0.8541], ["O", 0.6707, 0.0985, 0.7751], ["Tm", 0.1712, 0.474, 0.934], ["O", 0.678, 0.0499, 0.9019], ["Tm", 0.8035, 0.001, 0.6848], ["Tm", 0.0104, 0.59, 0.744], ["O", 0.8533, 0.4474, 0.7114], ["O", 0.4483, 0.2121, 0.8971], ["O", 0.7876, 0.0041, 0.847], ["Tm", 0.0113, 0.8257, 0.9352], ["O", 0.0052, 0.4915, 0.9615], ["O", 0.1451, 0.0591, 0.8436], ["Tm", 0.6935, 0.3204, 0.8148], ["O", 0.8343, 0.1909, 0.9645], ["O", 0.9703, 0.7657, 0.763], ["Tm", 0.3104, 0.5716, 0.7457], ["O", 0.124, 0.7273, 0.8277], ["O", 0.482, 0.6933, 0.8414], ["Tm", 0.1955, 0.9184, 0.7431], ["O", 0.7498, 0.9244, 0.735], ["Mg", 0.584, 0.1597, 0.8896], ["O", 0.3884, 0.9827, 0.7154], ["Tm", 0.5194, 0.1492, 0.6813], ["O", 0.6693, 0.8551, 0.9646], ["Tm", 0.4969, 0.3416, 0.9354], ["Tm", 0.6438, 0.6879, 0.935], ["Tm", 0.8595, 0.2307, 0.8696], ["O", 0.559, 0.3199, 0.7135], ["O", 0.844, 0.6699, 0.6516], ["Tm", 0.4962, 0.6294, 0.6817], ["O", 0.6928, 0.512, 0.8299], ["O", 0.8319, 0.8506, 0.9122], ["Mg", 0.1583, 0.1702, 0.9395], ["O", 0.6573, 0.3373, 0.964], ["O", 0.8343, 0.1686, 0.6535], ["Tm", 0.2771, 0.2099, 0.8785], ["O", 0.2398, 0.7317, 0.756], ["O", 0.1732, 0.8384, 0.6502], ["O", 0.4766, 0.9716, 0.6529], ["O", 0.667, 0.3214, 0.6518], ["Tm", 0.1654, 0.2375, 0.8156], ["Tm", 0.1593, 0.8587, 0.8671], ["Tm", 0.0703, 0.2212, 0.7463], ["O", 0.777, 0.346, 0.9015], ["Tm", 0.384, 0.8479, 0.9323], ["O", 0.0225, 0.6951, 0.8996], ["O", 0.0038, 0.509, 0.6528], ["O", 0.6396, 0.1502, 0.8474], ["O", 0.1518, 0.319, 0.9649], ["Tm", 0.7762, 0.9909, 0.7994], ["O", 0.5206, 0.5814, 0.7631], ["Mg", 0.8185, 0.3463, 0.9437], ["Tm", 0.9098, 0.6835, 0.8107], ["O", 0.9973, 0.9924, 0.6561], ["O", 0.2534, 0.367, 0.7746], ["Tm", 0.5585, 0.9492, 0.7376], ["O", 0.133, 0.0091, 0.9035], ["Tm", 0.8148, 0.0319, 0.9341], ["O", 0.5168, 0.4845, 0.6525], ["O", 0.5053, 0.0053, 0.9627], ["Tm", 0.4143, 0.5471, 0.8807], ["Tm", 0.1181, 0.536, 0.844], ["O", 0.8526, 0.4575, 0.7784], ["O", 0.3611, 0.3861, 0.8427], ["Tm", 0.7501, 0.7379, 0.7492], ["Tm", 0.5561, 0.8968, 0.8667], ["O", 0.9984, 0.0075, 0.9624], ["O", 0.6076, 0.5296, 0.9006], ["O", 0.1551, 0.3409, 0.6534], ["O", 0.8228, 0.6732, 0.9618], ["O", 0.2186, 0.138, 0.7328], ["O", 0.188, 0.8363, 0.9613], ["O", 0.0908, 0.7766, 0.7074], ["O", 0.3378, 0.4309, 0.7099], ["Tm", 0.2946, 0.7983, 0.6823], ["Tm", 0.5411, 0.5699, 0.8126], ["O", 0.745, 0.7722, 0.7981], ["O", 0.0848, 0.4328, 0.7321], ["O", 0.3224, 0.6564, 0.9614], ["O", 0.6872, 0.6524, 0.7056], ["Tm", 0.7025, 0.2899, 0.7454], ["Tm", 0.2175, 0.2285, 0.6827], ["O", 0.3397, 0.662, 0.6532], ["O", 0.5019, 0.5098, 0.9641], ["O", 0.0436, 0.3099, 0.837]]}, "definitions": "The barrier for holes is the channel's valence edge less the insulator's, and that for electrons is the insulator's conduction edge less the channel's. By our own rule, the glass's valence edge passes over one filled level for every 20 anions, which in oxides usually puts it 0.2 to 0.7 eV under the highest, and with nitrogen can put it further. Its conduction edge passes over up to as many empty levels that are spread over fewer than ten atoms.", "run_times": ["r²SCAN and HSE06 on the channel's crystal in our DFT code (8 atoms): 8 s on 16 vCPUs (Intel Xeon).", "melt, quench and vibrations of the glass with PET-MAD, 6 runs (98 atoms): 1,657 to 2,097 s each on 4 vCPUs (AMD EPYC).", "r²SCAN relaxation of the glass in our DFT code, 6 runs (98 atoms): 132 to 425 s each on 16 vCPUs (AMD EPYC, Intel Xeon).", "levels of the glass in our DFT code, once with HSE06 and twice with dielectric-dependent PBE0, 6 runs (98 atoms): 225 to 449 s each on 16 vCPUs (AMD EPYC, Intel Xeon).", "melt and quench of the insulator on the channel with PET-MAD, 10 runs (273 atoms): 746 to 1,688 s each on 16 vCPUs (AMD EPYC, Intel Xeon).", "r²SCAN relaxation of the stack in our DFT code, 10 runs (369 atoms): 211 to 372 s each on 16 vCPUs (AMD EPYC, Intel Xeon)."]}